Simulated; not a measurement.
{"formula": "Sr10Nb5O14N5", "space_group": "C2/m", "property": "electric field gradients and quadrupole couplings", "method": {"name": "r²SCAN", "program": "dft", "known_error": "In our tests on 74 crystals, none a known magnet or with a U, 83 quadrupole couplings lay typically 10% from the measured ones, but small ones can be far off, and in four salts with nearly degenerate d orbitals Fe's Mössbauer splittings were mostly 1.6 to 3 times too large."}, "notes": ["The gradients are for atoms at rest. Vzz is the tensor's principal value of largest size. A coupling is the size of eQVzz/h, for the isotope's tabulated quadrupole moment Q (Stone, IAEA, INDC(NDS)-0833, 2021). A site's number counts its element's sites in the structure's order.", "The gradients are those of the magnetic state, whose order, uneven filling of the orbitals or slight distortion can give a site a gradient or an asymmetry that the structure's symmetry forbids. Where it makes a site's atoms differ, the largest is given. An NQR line leaves out the hyperfine field of that order, which would split it.", "The remaining notes are on the crystal's structure and ground state.", "Without a U, r²SCAN can turn an insulating oxide or halide with moments into a metal.", "r²SCAN can give a metal moments that are too large, or that the real one lacks, and can choose the wrong order."], "caution": "Some of these results are doubtful; see the notes after them.", "values": {"sites": {"Sr1": {"Vzz_1e21_V_per_m2": -6.35, "asymmetry": 0.94, "isotope": "87Sr", "quadrupole_coupling_size_MHz": 46.9, "highest_NQR_line_MHz": 7.22}, "Sr2": {"Vzz_1e21_V_per_m2": -6.4, "asymmetry": 0.79, "isotope": "87Sr", "quadrupole_coupling_size_MHz": 47.2, "highest_NQR_line_MHz": 7.46}, "Sr3": {"Vzz_1e21_V_per_m2": -7.3, "asymmetry": 0.71, "isotope": "87Sr", "quadrupole_coupling_size_MHz": 53.9, "highest_NQR_line_MHz": 8.6}, "Nb1": {"Vzz_1e21_V_per_m2": -13.1, "asymmetry": 0.34, "Vzz_axis": "towards a neighbouring N", "isotope": "93Nb", "quadrupole_coupling_size_MHz": 101, "highest_NQR_line_MHz": 16.7}, "Nb2": {"Vzz_1e21_V_per_m2": -14.3, "asymmetry": 0.21, "Vzz_axis": "towards a neighbouring N", "isotope": "93Nb", "quadrupole_coupling_size_MHz": 110, "highest_NQR_line_MHz": 18.3}, "Nb3": {"Vzz_1e21_V_per_m2": -23.9, "asymmetry": 0.72, "Vzz_axis": "towards a neighbouring N", "isotope": "93Nb", "quadrupole_coupling_size_MHz": 185, "highest_NQR_line_MHz": 29.5}, "O1": {"Vzz_1e21_V_per_m2": 1.8, "asymmetry": 0.2, "isotope": "17O", "quadrupole_coupling_size_MHz": 1.11, "highest_NQR_line_MHz": 0.332}, "O2": {"Vzz_1e21_V_per_m2": -1.74, "asymmetry": 0.14, "isotope": "17O", "quadrupole_coupling_size_MHz": 1.08, "highest_NQR_line_MHz": 0.323}, "O3": {"Vzz_1e21_V_per_m2": 2.07, "asymmetry": 0.74, "isotope": "17O", "quadrupole_coupling_size_MHz": 1.28, "highest_NQR_line_MHz": 0.353}, "O4": {"Vzz_1e21_V_per_m2": 3.4, "asymmetry": 0.06, "isotope": "17O", "quadrupole_coupling_size_MHz": 2.11, "highest_NQR_line_MHz": 0.631}, "O5": {"Vzz_1e21_V_per_m2": 2.24, "asymmetry": 0.63, "isotope": "17O", "quadrupole_coupling_size_MHz": 1.39, "highest_NQR_line_MHz": 0.39}, "N1": {"Vzz_1e21_V_per_m2": -3.29, "asymmetry": 0.24, "isotope": "14N", "quadrupole_coupling_size_MHz": 1.63, "highest_NQR_line_MHz": 1.32}, "N2": {"Vzz_1e21_V_per_m2": -3.68, "asymmetry": 0.61, "isotope": "14N", "quadrupole_coupling_size_MHz": 1.82, "highest_NQR_line_MHz": 1.64}, "N3": {"Vzz_1e21_V_per_m2": -3.84, "asymmetry": 0.71, "isotope": "14N", "quadrupole_coupling_size_MHz": 1.9, "highest_NQR_line_MHz": 1.76}}}, "structure": {"cell": {"a": 12.655, "b": 12.664, "c": 8.964, "beta": 134.35}, "sites": [["Sr", "4g", 0, 0.3566, 0], ["Sr", "8j", 0.0988, 0.144, 0.4015], ["Sr", "8j", 0.2031, 0.353, 0.8015], ["Nb", "2a", 0, 0, 0], ["Nb", "4i", 0.1987, 0, 0.8007], ["Nb", "4i", 0.4003, 0, 0.6019], ["O", "4g", 0, 0.1622, 0], ["O", "4i", 0.0918, 0, 0.8885], ["O", "4i", 0.3065, 0, 0.7053], ["O", "8j", 0.0918, 0.3401, 0.4099], ["O", "8j", 0.2047, 0.1598, 0.7978], ["N", "2c", 0, 0, 0.5], ["N", "4i", 0.2063, 0, 0.2983], ["N", "4i", 0.3965, 0, 0.1095]], "relaxed_in": "r²SCAN", "starting_structure": "a calculated one from the Materials Project"}, "ground_state": {"method": "r²SCAN", "program": "dft", "energy_above_hull_meV_per_atom": 100, "magnetic_order": "ferromagnetic"}, "notes_on_the_results": {"notes": ["By Löwdin's projections, Nb1's d orbitals hold 3.25 electrons, and dxy + dx²−y² − (dxz + dyz)/2 − dz² is −0.30, with z along the axis of Vzz; Nb2's d orbitals hold 3.28 electrons, and dxy + dx²−y² − (dxz + dyz)/2 − dz² is −0.32, with z along the axis of Vzz; Nb3's d orbitals hold 3.36 electrons, and dxy + dx²−y² − (dxz + dyz)/2 − dz² is −0.31, with z along the axis of Vzz. These counts move charge from anions to cations, so they compare only between sites with like neighbours, and to about 0.03 electron. A positive imbalance makes Vzz more positive, but uneven p orbitals, which aren't counted, often outweigh it.", "At Sr1, Sr2, Sr3, O1, O2, O3, O4, O5, N1, N2 and N3, a coarser mesh of k-points may change the gradient by up to a quarter, or by 0.04 × 10²¹ V/m² where it is small.", "Where the asymmetry is near 1, Vzz's sign and axis say little.", "The remaining notes are on the crystal's structure and ground state.", "The ground state's Fermi level lies about 1.0 eV above a gap of about 0.6 eV, with 2 electrons between them for every 34 atoms."]}, "run_times": {"this_property": ["r²SCAN single point with electric field gradients, 2 runs (34 atoms, spin-polarised): 91 s (5×5×5 k-mesh) and 92 s (192 k-points) on 16 vCPUs.", "r²SCAN single point (34 atoms, 192 k-points, spin-polarised): 2.1 min on 16 vCPUs (AMD EPYC).", "Together these used 83 vCPU-minutes."]}}